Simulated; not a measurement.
{"material": "amorphous Si₈₆Al₁₄ oxynitride with 81% N", "family": "silicate glasses and oxynitrides", "design": {"base": "Si", "second": "Al", "second_percent": 14, "third": null, "third_percent": 0, "fourth": null, "fourth_percent": 0, "nitrogen": 81}, "nominal_atomic_percent": {"Al": 5.9, "N": 46.88, "O": 11.0, "Si": 36.23}, "method": "The learned potential PET-MAD-S 1.6 cooled 6 melts of about 102 atoms (starting temperature 3800 to 4200 K) at 83 to 93 K/ps, with its pressure corrected to DFT's, to 45% of their starting temperature, and then to 300 K in a few ps. r²SCAN+rVV10 then relaxed each glass's atoms and volume at 0 K. Springs kept the hot anions from pairing. So fast a quench leaves more disorder than a real glass has, and the composition may really crystallise or unmix. VASP then calculated the cells in r²SCAN+rVV10 at one k-point, without spin. A cell counts as relaxed if no force is over 0.15 eV/Å. A learned potential proposes how the ions follow a strain or a field, and directions in which it slides are pinned. That can leave one cell's modulus a fifth too high. The moduli are Voigt's averages, an upper bound. Neighbours are counted within 1.32 times the cation's usual distance to its three nearest anions, and their means are over the cations. The mean bond length averages each kind of bond's median. The formation energy is from the elements' crystals and molecules, whose runs had their own cutoff and k-meshes, with no correction. The electrons' responses are plain r²SCAN's. The spectrum is of independent electrons on a finer mesh, with the empty bands raised by HSE06's shift. Tauc's line is fitted where α is 30,000 to 200,000 per cm, and no gap is given where it ends well below the cells' lowest transitions. The index is at 633 nm, from ε∞ in a finite field, with that spectrum's dispersion.", "check_against_measurements": {"summary": "Against measurements on dense films and bulk glasses of oxides and oxynitrides, this method's mean error, and its root-mean-square error in a change, were: density 1% low and 5% (45 cases); Young's modulus 18% low and 21% (29 cases); index 1% high and 3% (34 cases); dielectric constant κ 3% low and 37% (76 cases); Tauc gap 13% low and 23% (31 cases, and 1 with no value). Over amorphous materials of all sorts, they were 1% high and 2% for 50 bond lengths, and 1% high and 13% for 53 coordination numbers. No formation energy or thermal conductivity was compared.", "properties": {"density": {"bar": "met", "least_change_taken_as_resolved": "12%"}, "Young's modulus": {"bar": "missed, with an error in a change of 21% (23% among films), against a bar of 11% and 64% for predicting no change", "least_change_taken_as_resolved": "26%"}, "refractive index": {"bar": "missed, with an error in a change of 4.1% among films, against a bar of 3.5% and 19% for predicting no change", "least_change_taken_as_resolved": "7%"}, "dielectric constant κ": {"bar": "missed, with an error in a change of 37% (45% among films), against a bar of 15% and 90% for predicting no change", "least_change_taken_as_resolved": "57%"}, "Tauc gap": {"bar": "missed, with an error in a change of 23%, against a bar of 9% and 39% for predicting no change", "least_change_taken_as_resolved": "26%"}, "mean bond length": {"bar": "missed, with an error in a change of 2.7% among films, against a bar of 2% and 22% for predicting no change", "least_change_taken_as_resolved": "4%"}, "mean coordination number": {"bar": "missed, with an error in a change of 13% (15% among films), against a bar of 10% and 69% for predicting no change", "least_change_taken_as_resolved": "17%"}}}, "density_g_per_cm3": {"mean": 2.994, "standard_error": 0.015, "cells": 6}, "youngs_modulus_gpa": {"mean": 215.435, "standard_error": 3.629, "cells": 6}, "refractive_index": {"mean": 1.952, "standard_error": 0.003, "cells": 4}, "static_dielectric_constant": {"mean": 8.163, "standard_error": 0.09, "cells": 4}, "tauc_gap_ev": {"mean": 4.816, "standard_error": 0.083, "cells": 4}, "mean_coordination": {"mean": 4.047, "standard_error": 0.022, "cells": 6}, "mean_bond_length_angstrom": {"mean": 1.744, "standard_error": 0.003, "cells": 6}, "formation_energy_ev_per_atom": {"mean": -1.416, "standard_error": 0.01, "cells": 6}, "reuss_lower_bound_on_youngs_modulus_gpa": 206.707, "neighbours": {"Al": {"N": {"number": 3.639, "median_distance_angstrom": 1.89}, "O": {"number": 0.611, "median_distance_angstrom": 1.794}}, "N": {"Al": {"number": 0.458, "median_distance_angstrom": 1.89}, "Si": {"number": 2.654, "median_distance_angstrom": 1.733}}, "O": {"Al": {"number": 0.328, "median_distance_angstrom": 1.794}, "Si": {"number": 1.91, "median_distance_angstrom": 1.652}}, "Si": {"N": {"number": 3.434, "median_distance_angstrom": 1.733}, "O": {"number": 0.579, "median_distance_angstrom": 1.652}}}, "spectrum": {"note": "Near and below the gap it includes the defect states that so fast a quench leaves.", "photon_energy_ev": [3.8, 4.3, 4.8, 5.3, 5.8, 6.3, 6.8, 7.3, 7.8], "epsilon_2": [0.001, 0.007, 0.044, 0.149, 0.439, 0.812, 1.302, 1.835, 2.54]}, "notes_on_the_results": {"remarks": ["HSE06's highest filled and lowest empty levels at Γ, which may be a defect's, lie 3.90, 4.20, 4.40, 4.57 eV apart in the cells. It puts the six levels on each side of the gap 0.92 eV further apart, on average, than r²SCAN does.", "Tauc's line is fitted to the cells' mean r²SCAN spectrum of independent electrons, raised by that much, where α is 30,000 to 200,000 cm⁻¹. α first reaches 10,000 cm⁻¹ at 5.15 eV and 100,000 cm⁻¹ at 6.20 eV.", "The cells' own indices are 1.953, 1.951, 1.960, 1.945, and those cells' mean density is 2.989 g/cm³."]}, "run_times": ["melt and quench on the learned potential PET-MAD-S 1.6 (with VASP's single points, to correct its pressure), 6 runs (100 to 102 atoms): 3,208 to 9,278 s each on 4 vCPUs (AMD EPYC, Intel Xeon).", "r²SCAN+rVV10 relaxation in VASP, 6 runs (100 to 102 atoms): 159 to 345 s each on 16 vCPUs (AMD EPYC, Intel Xeon).", "r²SCAN response to a field in VASP, 4 runs (100 to 102 atoms): 325 to 932 s each on 16 vCPUs (AMD EPYC, Intel Xeon).", "r²SCAN+rVV10 force constants in VASP, 4 runs (100 to 102 atoms): 298 to 565 s each on 16 vCPUs (AMD EPYC, Intel Xeon).", "r²SCAN+rVV10 elastic constants in VASP, 6 runs (100 to 102 atoms): 442 to 2,869 s each on 16 vCPUs (AMD EPYC, Intel Xeon).", "HSE06 levels in VASP, 4 runs (100 to 102 atoms): 81 to 177 s each on 16 vCPUs (AMD EPYC, Intel Xeon).", "r²SCAN optical spectrum in VASP, 4 runs (100 to 102 atoms): 321 to 659 s each on 16 vCPUs (AMD EPYC, Intel Xeon)."]}